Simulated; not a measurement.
{"series": "Loss of NMe2 from Te(NMe2)Z as a radical, in the gas", "what_changes": "the ligand Z, which stays", "about": "These values are gathered from the members' own records, and the series may have further members that aren't given here. A pair of members is compared in the methods that have both. The methods disagree on it if two put it in opposite orders, each by more than any stated margin, and it's otherwise too close to tell if one is within that margin. Signs are counted likewise. A percentage is null where the mean size is within the margin. Agreement between methods doesn't show that they're right.", "quantities": [{"quantity": "the reaction's enthalpy at 298 K, in kJ/mol", "methods_and_checks": ["Single points, in Gaussian bases, on PBE0-D3(BJ) structures, with shared vibrational and spin–orbit terms. CCSD(T) is in a triple-zeta basis, with MP2's correction to quadruple zeta. A member may never have been made. The check that follows covers only the members that are marked as within it. On 36 measured main-group bond enthalpies (nearly all to H, halogens or alkyls, and none of them to Ga or In), ωB97M-V is off by a mean of 10 kJ/mol (3.1%), and passes the marks that were set beforehand."], "members": [{"member": "TeH(NMe2) (Z = H)", "note": "TeH has a degenerate ground state, whose spin–orbit lowering (about 22 kJ/mol to first order) is treated only roughly, and may be missed in part or wholly. Every method shares that error.", "ωB97M-V": 161.5, "PBE0-D3(BJ)": 159.3, "r²SCAN-D4": 145.2, "ωB97M(2)": 175.6, "CCSD(T)": 172.3}, {"member": "TeMe(NMe2) (Z = Me)", "note": "TeMe has a degenerate ground state, whose spin–orbit lowering (about 22 kJ/mol to first order) is treated only roughly, and may be missed in part or wholly. Every method shares that error.", "ωB97M-V": 165.1, "PBE0-D3(BJ)": 161.5, "r²SCAN-D4": 147.7, "ωB97M(2)": 179.1, "CCSD(T)": 176.1}, {"member": "TeCl(NMe2) (Z = Cl)", "note": "TeCl has a degenerate ground state, whose spin–orbit lowering (about 22 kJ/mol to first order) is treated only roughly, and may be missed in part or wholly. Every method shares that error.", "ωB97M-V": 188.4, "PBE0-D3(BJ)": 187.6, "r²SCAN-D4": 176.9, "ωB97M(2)": 204.2, "CCSD(T)": 200.2}, {"member": "Te(NMe2)2 (Z = NMe2, dimethylamido)", "ωB97M-V": 173.5, "PBE0-D3(BJ)": 164.7, "r²SCAN-D4": 148.8, "ωB97M(2)": 184.9, "CCSD(T)": 184.4}], "agreement": {"margin": 4.0, "all methods": {"on_each_member's_sign": {"agree": 4, "disagree": 0}, "on_each_pair's_order": {"agree": 3, "disagree": 0, "too_close_to_tell": 3}}, "PBE0-D3(BJ) against ωB97M-V": {"on_each_member's_sign": {"agree": 4, "disagree": 0}, "on_each_pair's_order": {"agree": 4, "disagree": 0, "too_close_to_tell": 2}, "mean_difference": -3.85, "mean_absolute_difference_as_percent_of_the_mean_size": 2.2, "mean_absolute_difference_in_changes_between_members_as_percent_of_their_mean_size": 28.5}, "r²SCAN-D4 against ωB97M-V": {"on_each_member's_sign": {"agree": 4, "disagree": 0}, "on_each_pair's_order": {"agree": 3, "disagree": 0, "too_close_to_tell": 3}, "mean_difference": -17.5, "mean_absolute_difference_as_percent_of_the_mean_size": 10.2, "mean_absolute_difference_in_changes_between_members_as_percent_of_their_mean_size": 45.7}, "ωB97M(2) against ωB97M-V": {"on_each_member's_sign": {"agree": 4, "disagree": 0}, "on_each_pair's_order": {"agree": 5, "disagree": 0, "too_close_to_tell": 1}, "mean_difference": 13.8, "mean_absolute_difference_as_percent_of_the_mean_size": 8.0, "mean_absolute_difference_in_changes_between_members_as_percent_of_their_mean_size": 14.9}, "CCSD(T) against ωB97M-V": {"on_each_member's_sign": {"agree": 4, "disagree": 0}, "on_each_pair's_order": {"agree": 5, "disagree": 0, "too_close_to_tell": 1}, "mean_difference": 11.1, "mean_absolute_difference_as_percent_of_the_mean_size": 6.5, "mean_absolute_difference_in_changes_between_members_as_percent_of_their_mean_size": 3.5}}}, {"quantity": "the length of the bond that breaks, in Å", "methods_and_checks": ["Relaxed in PBE0-D3(BJ), in the DFT code. On 33 measured gas-phase bond lengths, PBE0-D3(BJ) is off by a mean of 0.009 Å (0.5%), and passes the marks that were set beforehand."], "members": [{"member": "TeH(NMe2) (Z = H)", "PBE0-D3(BJ)": 2.016}, {"member": "TeMe(NMe2) (Z = Me)", "PBE0-D3(BJ)": 2.018}, {"member": "TeCl(NMe2) (Z = Cl)", "PBE0-D3(BJ)": 1.965}, {"member": "Te(NMe2)2 (Z = NMe2, dimethylamido)", "PBE0-D3(BJ)": 2.005}]}]}